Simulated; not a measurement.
{"formula": "SrLaSbTe", "space_group": "R3m", "property": "second-order optical susceptibility", "method": {"name": "r²SCAN perturbation theory to third order, for the electrons at low frequency with the ions held, on the structure from r²SCAN+rVV10", "program": "The DFT code, with our own scripts for the figures over directions", "known_error": "In our tests on CdTe, ZnGeP₂, GaAs and ZnO, whose gaps in r²SCAN are under 1.5 eV, the largest entries were 1.2, 1.2, 1.35 and 3.2 times those measured with infrared light (ZnO's by Zu et al., arXiv:2304.14532), and a smaller entry was far rougher."}, "notes": ["The response has local fields but no excitons, and keeps r²SCAN's own gap, which is about 0.9 eV on its k-mesh, though a mesh can miss the band edges.", "d is half of χ⁽²⁾, in Voigt's notation with x along a and z along c. Symmetry, and Kleinman's at low frequency, gives the entries that aren't listed, and all change sign in the inverted crystal.", "A powder's d is Kurtz and Perry's root mean square over orientations, which ignores phase matching. The largest d is a size, without its sign.", "The values leave out spin–orbit coupling.", "The remaining notes are on the crystal's structure and ground state.", "Without spin–orbit coupling, a narrow gap in r²SCAN+rVV10 of a compound of Sb, Te, Hg or Tl can be too wide as well as too narrow.", "With spin–orbit coupling a gap in r²SCAN+rVV10 is usually too narrow, so it needn't be nearer the real one than the gap without."], "structure": {"cell": {"a": 4.674, "c": 22.954}, "sites": [["Sr", "3a", 0, 0, 0], ["La", "3a", 0, 0, 0.4928], ["Sb", "3a", 0, 0, 0.7514], ["Te", "3a", 0, 0, 0.2448]], "relaxed_in": "r²SCAN+rVV10", "starting_structure": "a calculated one from the Alexandria database"}, "values": {"powder_d_pm_per_V": 17.9, "largest_d_with_pump_and_harmonic_polarised_alike_pm_per_V": 26.4, "light_polarised_for_that_d": "at θ = 76° from z and φ = 30° from x", "d_pm_per_V": {"d22": 23.2, "d33": 12.8, "d31": -7.9}, "refractive_indices_for_light_polarised": {"across c": 3.075, "along c": 2.864}, "miller_ratio_pm_per_V": 0.035}, "ground_state": {"method": "r²SCAN+rVV10", "program": "dft", "energy_above_hull_meV_per_atom": 66, "magnetic_order": "none"}, "notes_on_the_results": {"notes": ["Miller's ratio is the powder's d over the cube of the mean linear susceptibility. The run bounds its own numerical error at 0.07 pm/V in an entry of d."]}, "run_times": {"this_property": ["r²SCAN DFPT Raman tensors and χ⁽²⁾ with their ground state (4 atoms, 5×5×5 k-mesh, 10×10×10 k-mesh for the density and further k-points of its own for the field's response): 4.5 min on 16 vCPUs (Intel Xeon)."]}}